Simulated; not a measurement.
{"material": "amorphous Al₀.₇Si₀.₃O₁.₂N₀.₃ on GaN", "family": "amorphous insulators on GaN and silicon carbide", "design": {"channel": "GaN", "host": "Al", "guest": "Si", "share": 0.3, "nitrogen": 0.2}, "what": "one periodic stack of amorphous Al₀.₇Si₀.₃O₁.₂N₀.₃ and GaN(0001), with two interfaces", "formula": "Al37Ga120H18N137O71Si16", "method": "Quenched from the melt with the learned potential PET-MAD, and partly relaxed in r²SCAN with the channel's inner planes held. The barriers use this stack's line-up, HSE06 edges for the channel, and dielectric-dependent PBE0 edges for the vibrating glass. The channel is two mirrored halves, whose backs are capped with hydrogen and face each other across a gap.", "check_against_measurements": {"summary": "Barriers for holes were compared with 18 photoemission values from three groups, mostly of simple oxides on GaN. A change of insulator within one group's values was 0.63 eV off, against 1.03 eV for predicting no change, but among the metal oxides alone it was hardly better than predicting no change. Barriers for electrons failed the same check (1.6 eV off, no better than no change), and oxynitrides, the interface's own dipole and the other properties are unchecked.", "properties": {"barrier for holes": {"bar": "missed, with an error in a change of 0.63 eV, where 0.5 was allowed and predicting no change gives 1.03", "least_change_taken_as_resolved": "0.65 eV"}}, "failed": {"barrier for electrons": "an error in a change of 1.63 eV, against a bar of 0.50 and 1.60 for predicting no change"}}, "known_limit": "Against 12 measured cases on GaN and SiC, ten of this method's conduction edges were within about 0.8 eV, as often high as low. MgO's was about 3 eV too low, and that of an oxide of Al and Ti 1.5 eV too high. So a change in the barrier for electrons between insulators was no better than predicting none.", "caveats": ["By our own rule, a cell is partly crystallised if its cations' strongest Bragg peak is over half a perfect crystal's. Glassy ones have 0.15 to 0.4 of it, and some lie between.", "The hybrid's gaps of these glasses can miss those of real films by about 2 eV either way. Silica's is 9.9 eV against a measured 8.9 (Afanas'ev and Stesmans, 2000), and MgO's barriers on GaN are 2.3 eV for holes and 0.1 for electrons, against a measured 1.2 and 2.8 (Supardan and colleagues, 2019)."], "against_photoemission": "This very pair wasn't compared. In the check's Al₂O₃ on GaN, the insulator's conduction edge over the channel's valence edge is 0.13 eV above the median of 3 series of measurements (whose values span 0.8 eV), and the barrier for holes is within 0.1 eV of the median of 2 series of measurements (whose values span 0.8 eV). Nitrogen moves the valence edge, and this design may miss by another amount.", "quench_ps": 13.8, "partly_crystallised": false, "strongest_bragg_peak_of_the_cations": 0.219, "barriers_ev": {"electrons": 3.223, "holes": 0.096}, "r2scan_gap_at_one_k_point_ev": 0.151, "largest_force_left_ev_angstrom": 0.04, "structure_from_learned_potential": {"lattice_angstrom": [[9.567, 5.524, 0.0], [-9.567, 5.524, 0.0], [0.0, 0.0, 45.865]], "sites_fractional": [["Ga", 0.9941, 0.4983, 0.6141], ["Ga", 0.1712, 0.8316, 0.6109], ["Ga", 0.0037, 0.0054, 0.6115], ["Ga", 0.163, 0.3349, 0.6106], ["Ga", 0.3404, 0.6645, 0.6088], ["Ga", 0.3449, 0.1711, 0.6155], ["Ga", 0.5066, 0.5015, 0.6105], ["Ga", 0.6731, 0.8354, 0.6123], ["Ga", 0.4965, 0.9935, 0.6122], ["Ga", 0.6704, 0.3381, 0.6157], ["Ga", 0.8383, 0.6722, 0.6129], ["Ga", 0.8235, 0.159, 0.6087], ["N", 0.1691, 0.6611, 0.5983], ["N", 0.3346, 0.0007, 0.5987], ["N", 0.1747, 0.1708, 0.5999], ["N", 0.3344, 0.4964, 0.5975], ["N", 0.5045, 0.8315, 0.597], ["N", 0.5046, 0.3345, 0.5985], ["N", 0.6734, 0.6708, 0.5975], ["N", 0.8355, 0.9985, 0.5962], ["N", 0.6593, 0.1649, 0.5984], ["N", 0.8316, 0.5036, 0.598], ["N", 0.0063, 0.8381, 0.5984], ["N", 0.9926, 0.3312, 0.5976], ["Ga", 0.166, 0.665, 0.5552], ["Ga", 0.3337, 0.0008, 0.5556], ["Ga", 0.1686, 0.167, 0.556], ["Ga", 0.3336, 0.4992, 0.5545], ["Ga", 0.5014, 0.8337, 0.5546], ["Ga", 0.5011, 0.3328, 0.5559], ["Ga", 0.6684, 0.6677, 0.5551], ["Ga", 0.8334, 0.9992, 0.5543], ["Ga", 0.665, 0.1672, 0.5555], ["Ga", 0.8323, 0.5001, 0.5558], ["Ga", 0.0002, 0.8335, 0.5554], ["Ga", 0.9987, 0.3338, 0.555], ["N", 0.0, 0.5, 0.5412], ["N", 0.1667, 0.8333, 0.5412], ["N", 0.0, 0.0, 0.5412], ["N", 0.1667, 0.3333, 0.5412], ["N", 0.3333, 0.6667, 0.5412], ["N", 0.3333, 0.1667, 0.5412], ["N", 0.5, 0.5, 0.5412], ["N", 0.6667, 0.8333, 0.5412], ["N", 0.5, 0.0, 0.5412], ["N", 0.6667, 0.3333, 0.5412], ["N", 0.8333, 0.6667, 0.5412], ["N", 0.8333, 0.1667, 0.5412], ["Ga", 0.0, 0.5, 0.4985], ["Ga", 0.1667, 0.8333, 0.4985], ["Ga", 0.0, 0.0, 0.4985], ["Ga", 0.1667, 0.3333, 0.4985], ["Ga", 0.3333, 0.6667, 0.4985], ["Ga", 0.3333, 0.1667, 0.4985], ["Ga", 0.5, 0.5, 0.4985], ["Ga", 0.6667, 0.8333, 0.4985], ["Ga", 0.5, 0.0, 0.4985], ["Ga", 0.6667, 0.3333, 0.4985], ["Ga", 0.8333, 0.6667, 0.4985], ["Ga", 0.8333, 0.1667, 0.4985], ["N", 0.1667, 0.6667, 0.4845], ["N", 0.3333, 1.0, 0.4845], ["N", 0.1667, 0.1667, 0.4845], ["N", 0.3333, 0.5, 0.4845], ["N", 0.5, 0.8333, 0.4845], ["N", 0.5, 0.3333, 0.4845], ["N", 0.6667, 0.6667, 0.4845], ["N", 0.8333, 1.0, 0.4845], ["N", 0.6667, 0.1667, 0.4845], ["N", 0.8333, 0.5, 0.4845], ["N", 0.0, 0.8333, 0.4845], ["N", 1.0, 0.3333, 0.4845], ["Ga", 0.1667, 0.6667, 0.4419], ["Ga", 0.3333, 1.0, 0.4419], ["Ga", 0.1667, 0.1667, 0.4419], ["Ga", 0.3333, 0.5, 0.4419], ["Ga", 0.5, 0.8333, 0.4419], ["Ga", 0.5, 0.3333, 0.4419], ["Ga", 0.6667, 0.6667, 0.4419], ["Ga", 0.8333, 1.0, 0.4419], ["Ga", 0.6667, 0.1667, 0.4419], ["Ga", 0.8333, 0.5, 0.4419], ["Ga", 0.0, 0.8333, 0.4419], ["Ga", 1.0, 0.3333, 0.4419], ["N", 0.0, 0.5, 0.4279], ["N", 0.1667, 0.8333, 0.4279], ["N", 0.0, 0.0, 0.4279], ["N", 0.1667, 0.3333, 0.4279], ["N", 0.3333, 0.6667, 0.4279], ["N", 0.3333, 0.1667, 0.4279], ["N", 0.5, 0.5, 0.4279], ["N", 0.6667, 0.8333, 0.4279], ["N", 0.5, 0.0, 0.4279], ["N", 0.6667, 0.3333, 0.4279], ["N", 0.8333, 0.6667, 0.4279], ["N", 0.8333, 0.1667, 0.4279], ["Ga", 0.0, 0.5, 0.3852], ["Ga", 0.1667, 0.8333, 0.3852], ["Ga", 0.0, 0.0, 0.3852], ["Ga", 0.1667, 0.3333, 0.3852], ["Ga", 0.3333, 0.6667, 0.3852], ["Ga", 0.3333, 0.1667, 0.3852], ["Ga", 0.5, 0.5, 0.3852], ["Ga", 0.6667, 0.8333, 0.3852], ["Ga", 0.5, 0.0, 0.3852], ["Ga", 0.6667, 0.3333, 0.3852], ["Ga", 0.8333, 0.6667, 0.3852], ["Ga", 0.8333, 0.1667, 0.3852], ["N", 0.1667, 0.6667, 0.3713], ["N", 0.3333, 1.0, 0.3713], ["N", 0.1667, 0.1667, 0.3713], ["N", 0.3333, 0.5, 0.3713], ["N", 0.5, 0.8333, 0.3713], ["N", 0.5, 0.3333, 0.3713], ["N", 0.6667, 0.6667, 0.3713], ["N", 0.8333, 1.0, 0.3713], ["N", 0.6667, 0.1667, 0.3713], ["N", 0.8333, 0.5, 0.3713], ["N", 0.0, 0.8333, 0.3713], ["N", 1.0, 0.3333, 0.3713], ["H", 0.3333, 1.0, 0.349], ["H", 0.1667, 0.1667, 0.349], ["H", 0.3333, 0.5, 0.349], ["H", 0.5, 0.8333, 0.349], ["H", 0.6667, 0.6667, 0.349], ["H", 0.6667, 0.1667, 0.349], ["H", 0.8333, 0.5, 0.349], ["H", 0.0, 0.8333, 0.349], ["H", 1.0, 0.3333, 0.349], ["Ga", 0.9967, 0.5028, 0.0005], ["Ga", 0.1682, 0.8432, 0.0009], ["Ga", 1.0, 0.003, 0.0029], ["Ga", 0.1759, 0.3435, 0.0011], ["Ga", 0.3346, 0.672, 0.9992], ["Ga", 0.3339, 0.1702, 0.9995], ["Ga", 0.5145, 0.5059, 0.9985], ["Ga", 0.6681, 0.8302, 0.9986], ["Ga", 0.4999, 0.9989, 0.0031], ["Ga", 0.6646, 0.3311, 0.0014], ["Ga", 0.8368, 0.6697, 0.0018], ["Ga", 0.8311, 0.1671, 0.0008], ["N", 0.1669, 0.6713, 0.013], ["N", 0.3362, 0.0069, 0.015], ["N", 0.169, 0.174, 0.014], ["N", 0.3432, 0.508, 0.0121], ["N", 0.5015, 0.8317, 0.014], ["N", 0.4986, 0.3346, 0.0137], ["N", 0.6706, 0.6685, 0.0151], ["N", 0.8325, 0.0026, 0.0145], ["N", 0.6675, 0.167, 0.0152], ["N", 0.8293, 0.4988, 0.0151], ["N", 0.002, 0.837, 0.0151], ["N", 0.0041, 0.3362, 0.012], ["Ga", 0.1671, 0.6676, 0.0564], ["Ga", 0.3337, 0.0013, 0.0573], ["Ga", 0.1675, 0.1677, 0.057], ["Ga", 0.3359, 0.5019, 0.0563], ["Ga", 0.5008, 0.8325, 0.0567], ["Ga", 0.4996, 0.3337, 0.0565], ["Ga", 0.6669, 0.667, 0.057], ["Ga", 0.8323, 0.9996, 0.0568], ["Ga", 0.667, 0.1669, 0.0575], ["Ga", 0.8324, 0.4998, 0.0572], ["Ga", 0.0002, 0.8333, 0.0575], ["Ga", 0.0003, 0.3333, 0.0565], ["N", 0.0, 0.5, 0.0706], ["N", 0.1667, 0.8333, 0.0706], ["N", 0.0, 0.0, 0.0706], ["N", 0.1667, 0.3333, 0.0706], ["N", 0.3333, 0.6667, 0.0706], ["N", 0.3333, 0.1667, 0.0706], ["N", 0.5, 0.5, 0.0706], ["N", 0.6667, 0.8333, 0.0706], ["N", 0.5, 0.0, 0.0706], ["N", 0.6667, 0.3333, 0.0706], ["N", 0.8333, 0.6667, 0.0706], ["N", 0.8333, 0.1667, 0.0706], ["Ga", 0.0, 0.5, 0.1133], ["Ga", 0.1667, 0.8333, 0.1133], ["Ga", 0.0, 0.0, 0.1133], ["Ga", 0.1667, 0.3333, 0.1133], ["Ga", 0.3333, 0.6667, 0.1133], ["Ga", 0.3333, 0.1667, 0.1133], ["Ga", 0.5, 0.5, 0.1133], ["Ga", 0.6667, 0.8333, 0.1133], ["Ga", 0.5, 0.0, 0.1133], ["Ga", 0.6667, 0.3333, 0.1133], ["Ga", 0.8333, 0.6667, 0.1133], ["Ga", 0.8333, 0.1667, 0.1133], ["N", 0.1667, 0.6667, 0.1272], ["N", 0.3333, 1.0, 0.1272], ["N", 0.1667, 0.1667, 0.1272], ["N", 0.3333, 0.5, 0.1272], ["N", 0.5, 0.8333, 0.1272], ["N", 0.5, 0.3333, 0.1272], ["N", 0.6667, 0.6667, 0.1272], ["N", 0.8333, 1.0, 0.1272], ["N", 0.6667, 0.1667, 0.1272], ["N", 0.8333, 0.5, 0.1272], ["N", 0.0, 0.8333, 0.1272], ["N", 1.0, 0.3333, 0.1272], ["Ga", 0.1667, 0.6667, 0.1699], ["Ga", 0.3333, 1.0, 0.1699], ["Ga", 0.1667, 0.1667, 0.1699], ["Ga", 0.3333, 0.5, 0.1699], ["Ga", 0.5, 0.8333, 0.1699], ["Ga", 0.5, 0.3333, 0.1699], ["Ga", 0.6667, 0.6667, 0.1699], ["Ga", 0.8333, 1.0, 0.1699], ["Ga", 0.6667, 0.1667, 0.1699], ["Ga", 0.8333, 0.5, 0.1699], ["Ga", 0.0, 0.8333, 0.1699], ["Ga", 1.0, 0.3333, 0.1699], ["N", 0.0, 0.5, 0.1838], ["N", 0.1667, 0.8333, 0.1838], ["N", 0.0, 0.0, 0.1838], ["N", 0.1667, 0.3333, 0.1838], ["N", 0.3333, 0.6667, 0.1838], ["N", 0.3333, 0.1667, 0.1838], ["N", 0.5, 0.5, 0.1838], ["N", 0.6667, 0.8333, 0.1838], ["N", 0.5, 0.0, 0.1838], ["N", 0.6667, 0.3333, 0.1838], ["N", 0.8333, 0.6667, 0.1838], ["N", 0.8333, 0.1667, 0.1838], ["Ga", 0.0, 0.5, 0.2265], ["Ga", 0.1667, 0.8333, 0.2265], ["Ga", 0.0, 0.0, 0.2265], ["Ga", 0.1667, 0.3333, 0.2265], ["Ga", 0.3333, 0.6667, 0.2265], ["Ga", 0.3333, 0.1667, 0.2265], ["Ga", 0.5, 0.5, 0.2265], ["Ga", 0.6667, 0.8333, 0.2265], ["Ga", 0.5, 0.0, 0.2265], ["Ga", 0.6667, 0.3333, 0.2265], ["Ga", 0.8333, 0.6667, 0.2265], ["Ga", 0.8333, 0.1667, 0.2265], ["N", 0.1667, 0.6667, 0.2405], ["N", 0.3333, 1.0, 0.2405], ["N", 0.1667, 0.1667, 0.2405], ["N", 0.3333, 0.5, 0.2405], ["N", 0.5, 0.8333, 0.2405], ["N", 0.5, 0.3333, 0.2405], ["N", 0.6667, 0.6667, 0.2405], ["N", 0.8333, 1.0, 0.2405], ["N", 0.6667, 0.1667, 0.2405], ["N", 0.8333, 0.5, 0.2405], ["N", 0.0, 0.8333, 0.2405], ["N", 1.0, 0.3333, 0.2405], ["H", 0.3333, 1.0, 0.2627], ["H", 0.1667, 0.1667, 0.2627], ["H", 0.3333, 0.5, 0.2627], ["H", 0.5, 0.8333, 0.2627], ["H", 0.6667, 0.6667, 0.2627], ["H", 0.6667, 0.1667, 0.2627], ["H", 0.8333, 0.5, 0.2627], ["H", 0.0, 0.8333, 0.2627], ["H", 1.0, 0.3333, 0.2627], ["O", 0.2965, 0.8545, 0.9092], ["Al", 0.2347, 0.6664, 0.8193], ["O", 0.731, 0.4693, 0.7941], ["N", 0.6742, 0.8299, 0.6554], ["Al", 0.1473, 0.0228, 0.942], ["O", 0.2109, 0.9973, 0.7213], ["Al", 0.8339, 0.9951, 0.9496], ["Al", 0.6045, 0.6396, 0.736], ["Al", 0.9653, 0.2565, 0.7207], ["O", 0.3404, 0.8749, 0.701], ["O", 0.664, 0.0593, 0.7923], ["O", 0.0983, 0.7407, 0.8678], ["O", 0.5637, 0.1366, 0.6924], ["N", 0.9622, 0.5149, 0.6534], ["Al", 0.9737, 0.1893, 0.6647], ["Si", 0.9782, 0.6189, 0.8473], ["Al", 0.5858, 0.0859, 0.7261], ["O", 0.7853, 0.1245, 0.9602], ["O", 0.767, 0.4808, 0.9233], ["Al", 0.6346, 0.1329, 0.9459], ["N", 0.6993, 0.8231, 0.9591], ["O", 0.4614, 0.3618, 0.9144], ["O", 0.9354, 0.5202, 0.7575], ["O", 0.2517, 0.2466, 0.8115], ["Al", 0.3821, 0.8458, 0.7681], ["O", 0.5758, 0.132, 0.9117], ["Si", 0.7927, 0.1739, 0.7724], ["Al", 0.6922, 0.4064, 0.8323], ["Al", 0.0999, 0.0744, 0.7168], ["O", 0.2165, 0.539, 0.7879], ["O", 0.1525, 0.1894, 0.9198], ["Si", 0.7818, 0.9494, 0.7298], ["Al", 0.2257, 0.4898, 0.6752], ["O", 0.1806, 0.5445, 0.909], ["Si", 0.911, 0.0141, 0.8419], ["Al", 0.7118, 0.6826, 0.9419], ["O", 0.6662, 0.9786, 0.7082], ["N", 0.2007, 0.0085, 0.7812], ["N", 0.0338, 0.7308, 0.7075], ["O", 0.6188, 0.3252, 0.8746], ["O", 0.3163, 0.6939, 0.9575], ["O", 0.5767, 0.5804, 0.8682], ["O", 0.4476, 0.0128, 0.7509], ["Al", 0.9042, 0.7512, 0.7322], ["O", 0.7379, 0.5877, 0.7367], ["Al", 0.4152, 0.5803, 0.8745], ["O", 0.4556, 0.7401, 0.7744], ["O", 0.1812, 0.6076, 0.6911], ["O", 0.2999, 0.1791, 0.9594], ["Si", 0.1562, 0.0711, 0.8092], ["Si", 0.5279, 0.1551, 0.8795], ["Al", 0.1449, 0.823, 0.785], ["Al", 0.2582, 0.3989, 0.8323], ["O", 0.7165, 0.2395, 0.7474], ["O", 0.6227, 0.2748, 0.9623], ["Si", 0.1348, 0.7968, 0.9007], ["N", 0.0992, 0.9315, 0.9051], ["O", 0.309, 0.8339, 0.8033], ["Al", 0.8963, 0.6035, 0.7872], ["O", 0.3286, 0.3885, 0.868], ["Si", 0.2987, 0.5734, 0.9317], ["N", 0.2013, 0.7563, 0.7505], ["Al", 0.6004, 0.3845, 0.9363], ["O", 0.8989, 0.2849, 0.6869], ["O", 0.4071, 0.5005, 0.8066], ["O", 0.497, 0.3249, 0.7048], ["N", 0.9023, 0.9083, 0.7113], ["O", 0.4657, 0.2693, 0.7683], ["O", 0.391, 0.1784, 0.6545], ["Al", 0.3296, 0.8612, 0.9456], ["O", 0.9513, 0.4844, 0.9625], ["O", 0.8217, 0.0985, 0.8414], ["O", 0.3726, 0.151, 0.8794], ["O", 0.8847, 0.0289, 0.9132], ["O", 0.0698, 0.424, 0.7351], ["Al", 0.6456, 0.985, 0.6684], ["O", 0.9905, 0.0336, 0.8113], ["N", 0.6787, 0.3364, 0.657], ["O", 0.8607, 0.6746, 0.9611], ["O", 0.3748, 0.6556, 0.6558], ["Al", 0.9195, 0.9056, 0.8924], ["O", 0.4895, 0.9837, 0.9622], ["O", 0.0027, 0.3017, 0.8963], ["Si", 0.524, 0.2477, 0.677], ["O", 0.8842, 0.7337, 0.6541], ["Si", 0.3823, 0.5731, 0.7768], ["N", 0.4389, 0.5048, 0.7513], ["Al", 0.3733, 0.369, 0.7216], ["O", 0.7858, 0.7278, 0.905], ["Al", 0.1909, 0.0553, 0.8721], ["Al", 0.0616, 0.5817, 0.7227], ["Al", 0.3112, 0.315, 0.9348], ["Al", 0.9196, 0.3032, 0.8313], ["O", 0.7967, 0.1141, 0.6489], ["Al", 0.6604, 0.0945, 0.8295], ["Al", 0.1136, 0.4591, 0.8743], ["O", 0.307, 0.4272, 0.6951], ["O", 0.8398, 0.4537, 0.707], ["Si", 0.836, 0.3902, 0.6744], ["N", 0.8126, 0.5886, 0.8506], ["N", 0.9246, 0.2993, 0.7915], ["O", 0.4813, 0.9308, 0.6514], ["O", 0.5263, 0.5326, 0.6496], ["N", 0.0386, 0.0876, 0.8695], ["O", 0.9591, 0.7657, 0.7697], ["N", 0.8607, 0.1094, 0.7464], ["Al", 0.4732, 0.3573, 0.8707], ["O", 0.5842, 0.5136, 0.9599], ["O", 0.1993, 0.8971, 0.9615], ["Al", 0.0449, 0.4493, 0.7724], ["O", 0.1218, 0.3464, 0.65], ["Si", 0.7453, 0.6806, 0.8665], ["O", 0.976, 0.4739, 0.8568], ["O", 0.2371, 0.2111, 0.737], ["O", 0.7463, 0.2789, 0.8326], ["O", 0.0359, 0.6732, 0.9224], ["O", 0.0001, 0.0119, 0.9625], ["Al", 0.7509, 0.4251, 0.742], ["Al", 0.857, 0.8674, 0.6698], ["N", 0.8208, 0.8509, 0.8573], ["O", 0.534, 0.051, 0.8561], ["Si", 0.2053, 0.8461, 0.7197], ["Si", 0.9061, 0.5716, 0.9416], ["O", 0.179, 0.9957, 0.8374], ["O", 0.0415, 0.1793, 0.6992], ["O", 0.0847, 0.3348, 0.8424], ["O", 0.2722, 0.435, 0.953], ["Si", 0.5389, 0.6639, 0.6666], ["O", 0.1793, 0.8006, 0.6509], ["Si", 0.0236, 0.1729, 0.8982], ["Al", 0.3253, 0.1159, 0.7538], ["Al", 0.3167, 0.7857, 0.6693], ["N", 0.0478, 0.6518, 0.8125], ["Al", 0.0115, 0.688, 0.6678], ["O", 0.4389, 0.6205, 0.9128], ["O", 0.5118, 0.3543, 0.8312], ["N", 0.2839, 0.5881, 0.8502], ["Al", 0.4359, 0.3522, 0.7969], ["O", 0.5704, 0.6686, 0.7002], ["O", 0.9814, 0.0281, 0.6519], ["O", 0.7022, 0.8118, 0.7493]]}, "structure_after_r2scan": {"lattice_angstrom": [[9.567, 5.524, 0.0], [-9.567, 5.524, 0.0], [0.0, 0.0, 45.865]], "sites_fractional": [["Ga", 0.9919, 0.4955, 0.6144], ["Ga", 0.1688, 0.8285, 0.611], ["Ga", 0.0011, 0.0024, 0.6115], ["Ga", 0.1615, 0.3323, 0.6111], ["Ga", 0.339, 0.6622, 0.6096], ["Ga", 0.3435, 0.167, 0.6149], ["Ga", 0.5054, 0.5001, 0.611], ["Ga", 0.6701, 0.8334, 0.6132], ["Ga", 0.4932, 0.9893, 0.6123], ["Ga", 0.6687, 0.3356, 0.616], ["Ga", 0.8356, 0.6699, 0.6127], ["Ga", 0.8206, 0.156, 0.6094], ["N", 0.1677, 0.6582, 0.5983], ["N", 0.3322, 0.9967, 0.5983], ["N", 0.173, 0.1682, 0.5999], ["N", 0.3328, 0.4942, 0.5978], ["N", 0.5026, 0.8284, 0.597], ["N", 0.5034, 0.333, 0.5987], ["N", 0.6714, 0.6695, 0.5975], ["N", 0.833, 0.996, 0.5964], ["N", 0.6569, 0.162, 0.5985], ["N", 0.8298, 0.5014, 0.598], ["N", 0.0046, 0.8358, 0.5983], ["N", 0.9908, 0.3281, 0.5979], ["Ga", 0.166, 0.6646, 0.5555], ["Ga", 0.3335, 0.0001, 0.5556], ["Ga", 0.1684, 0.1668, 0.5562], ["Ga", 0.3335, 0.4991, 0.5549], ["Ga", 0.5013, 0.8333, 0.5549], ["Ga", 0.5012, 0.333, 0.5561], ["Ga", 0.6683, 0.6679, 0.5554], ["Ga", 0.8328, 0.9988, 0.5547], ["Ga", 0.6646, 0.1668, 0.5558], ["Ga", 0.8319, 0.4999, 0.5559], ["Ga", 0.0001, 0.8333, 0.5555], ["Ga", 0.9983, 0.3334, 0.5554], ["N", 0.0, 0.5, 0.5412], ["N", 0.1667, 0.8333, 0.5412], ["N", 0.0, 0.0, 0.5412], ["N", 0.1667, 0.3333, 0.5412], ["N", 0.3333, 0.6667, 0.5412], ["N", 0.3333, 0.1667, 0.5412], ["N", 0.5, 0.5, 0.5412], ["N", 0.6667, 0.8333, 0.5412], ["N", 0.5, 0.0, 0.5412], ["N", 0.6667, 0.3333, 0.5412], ["N", 0.8333, 0.6667, 0.5412], ["N", 0.8333, 0.1667, 0.5412], ["Ga", 0.0, 0.5, 0.4985], ["Ga", 0.1667, 0.8333, 0.4985], ["Ga", 0.0, 0.0, 0.4985], ["Ga", 0.1667, 0.3333, 0.4985], ["Ga", 0.3333, 0.6667, 0.4985], ["Ga", 0.3333, 0.1667, 0.4985], ["Ga", 0.5, 0.5, 0.4985], ["Ga", 0.6667, 0.8333, 0.4985], ["Ga", 0.5, 0.0, 0.4985], ["Ga", 0.6667, 0.3333, 0.4985], ["Ga", 0.8333, 0.6667, 0.4985], ["Ga", 0.8333, 0.1667, 0.4985], ["N", 0.1667, 0.6667, 0.4845], ["N", 0.3333, 1.0, 0.4845], ["N", 0.1667, 0.1667, 0.4845], ["N", 0.3333, 0.5, 0.4845], ["N", 0.5, 0.8333, 0.4845], ["N", 0.5, 0.3333, 0.4845], ["N", 0.6667, 0.6667, 0.4845], ["N", 0.8333, 1.0, 0.4845], ["N", 0.6667, 0.1667, 0.4845], ["N", 0.8333, 0.5, 0.4845], ["N", 0.0, 0.8333, 0.4845], ["N", 1.0, 0.3333, 0.4845], ["Ga", 0.1667, 0.6667, 0.4419], ["Ga", 0.3333, 1.0, 0.4419], ["Ga", 0.1667, 0.1667, 0.4419], ["Ga", 0.3333, 0.5, 0.4419], ["Ga", 0.5, 0.8333, 0.4419], ["Ga", 0.5, 0.3333, 0.4419], ["Ga", 0.6667, 0.6667, 0.4419], ["Ga", 0.8333, 1.0, 0.4419], ["Ga", 0.6667, 0.1667, 0.4419], ["Ga", 0.8333, 0.5, 0.4419], ["Ga", 0.0, 0.8333, 0.4419], ["Ga", 1.0, 0.3333, 0.4419], ["N", 0.0, 0.5, 0.4279], ["N", 0.1667, 0.8333, 0.4279], ["N", 0.0, 0.0, 0.4279], ["N", 0.1667, 0.3333, 0.4279], ["N", 0.3333, 0.6667, 0.4279], ["N", 0.3333, 0.1667, 0.4279], ["N", 0.5, 0.5, 0.4279], ["N", 0.6667, 0.8333, 0.4279], ["N", 0.5, 0.0, 0.4279], ["N", 0.6667, 0.3333, 0.4279], ["N", 0.8333, 0.6667, 0.4279], ["N", 0.8333, 0.1667, 0.4279], ["Ga", 0.0, 0.5, 0.3852], ["Ga", 0.1667, 0.8333, 0.3852], ["Ga", 0.0, 0.0, 0.3852], ["Ga", 0.1667, 0.3333, 0.3852], ["Ga", 0.3333, 0.6667, 0.3852], ["Ga", 0.3333, 0.1667, 0.3852], ["Ga", 0.5, 0.5, 0.3852], ["Ga", 0.6667, 0.8333, 0.3852], ["Ga", 0.5, 0.0, 0.3852], ["Ga", 0.6667, 0.3333, 0.3852], ["Ga", 0.8333, 0.6667, 0.3852], ["Ga", 0.8333, 0.1667, 0.3852], ["N", 0.1667, 0.6667, 0.3713], ["N", 0.3333, 1.0, 0.3713], ["N", 0.1667, 0.1667, 0.3713], ["N", 0.3333, 0.5, 0.3713], ["N", 0.5, 0.8333, 0.3713], ["N", 0.5, 0.3333, 0.3713], ["N", 0.6667, 0.6667, 0.3713], ["N", 0.8333, 1.0, 0.3713], ["N", 0.6667, 0.1667, 0.3713], ["N", 0.8333, 0.5, 0.3713], ["N", 0.0, 0.8333, 0.3713], ["N", 1.0, 0.3333, 0.3713], ["H", 0.3333, 1.0, 0.349], ["H", 0.1667, 0.1667, 0.349], ["H", 0.3333, 0.5, 0.349], ["H", 0.5, 0.8333, 0.349], ["H", 0.6667, 0.6667, 0.349], ["H", 0.6667, 0.1667, 0.349], ["H", 0.8333, 0.5, 0.349], ["H", 0.0, 0.8333, 0.349], ["H", 1.0, 0.3333, 0.349], ["Ga", 0.9946, 0.5013, 0.9999], ["Ga", 0.1666, 0.8425, 0.0003], ["Ga", 0.999, 0.0037, 0.0022], ["Ga", 0.1766, 0.345, 0.998], ["Ga", 0.3331, 0.6712, 0.9989], ["Ga", 0.3319, 0.1693, 0.9987], ["Ga", 0.5133, 0.5053, 0.9979], ["Ga", 0.6663, 0.8284, 0.9977], ["Ga", 0.4981, 0.9984, 0.002], ["Ga", 0.6626, 0.3302, 0.0009], ["Ga", 0.8355, 0.669, 0.0012], ["Ga", 0.8295, 0.1664, 0.9999], ["N", 0.1652, 0.6705, 0.0127], ["N", 0.335, 0.0064, 0.0146], ["N", 0.1681, 0.1751, 0.0134], ["N", 0.3423, 0.508, 0.0119], ["N", 0.5001, 0.8318, 0.0136], ["N", 0.4969, 0.3338, 0.0135], ["N", 0.6698, 0.6676, 0.0149], ["N", 0.8309, 0.0019, 0.0142], ["N", 0.666, 0.1662, 0.0148], ["N", 0.8279, 0.4982, 0.0149], ["N", 0.0007, 0.837, 0.0147], ["N", 0.0035, 0.3354, 0.0114], ["Ga", 0.1667, 0.6675, 0.0561], ["Ga", 0.3336, 0.0015, 0.0569], ["Ga", 0.1674, 0.1685, 0.0563], ["Ga", 0.3354, 0.5014, 0.0558], ["Ga", 0.5006, 0.8326, 0.0563], ["Ga", 0.4992, 0.3336, 0.0562], ["Ga", 0.6668, 0.6668, 0.0567], ["Ga", 0.8321, 0.9996, 0.0565], ["Ga", 0.6668, 0.1667, 0.0571], ["Ga", 0.8321, 0.4998, 0.057], ["Ga", 1.0, 0.8334, 0.0571], ["Ga", 0.0008, 0.3332, 0.0558], ["N", 0.0, 0.5, 0.0706], ["N", 0.1667, 0.8333, 0.0706], ["N", 0.0, 0.0, 0.0706], ["N", 0.1667, 0.3333, 0.0706], ["N", 0.3333, 0.6667, 0.0706], ["N", 0.3333, 0.1667, 0.0706], ["N", 0.5, 0.5, 0.0706], ["N", 0.6667, 0.8333, 0.0706], ["N", 0.5, 0.0, 0.0706], ["N", 0.6667, 0.3333, 0.0706], ["N", 0.8333, 0.6667, 0.0706], ["N", 0.8333, 0.1667, 0.0706], ["Ga", 0.0, 0.5, 0.1133], ["Ga", 0.1667, 0.8333, 0.1133], ["Ga", 0.0, 0.0, 0.1133], ["Ga", 0.1667, 0.3333, 0.1133], ["Ga", 0.3333, 0.6667, 0.1133], ["Ga", 0.3333, 0.1667, 0.1133], ["Ga", 0.5, 0.5, 0.1133], ["Ga", 0.6667, 0.8333, 0.1133], ["Ga", 0.5, 0.0, 0.1133], ["Ga", 0.6667, 0.3333, 0.1133], ["Ga", 0.8333, 0.6667, 0.1133], ["Ga", 0.8333, 0.1667, 0.1133], ["N", 0.1667, 0.6667, 0.1272], ["N", 0.3333, 1.0, 0.1272], ["N", 0.1667, 0.1667, 0.1272], ["N", 0.3333, 0.5, 0.1272], ["N", 0.5, 0.8333, 0.1272], ["N", 0.5, 0.3333, 0.1272], ["N", 0.6667, 0.6667, 0.1272], ["N", 0.8333, 1.0, 0.1272], ["N", 0.6667, 0.1667, 0.1272], ["N", 0.8333, 0.5, 0.1272], ["N", 0.0, 0.8333, 0.1272], ["N", 1.0, 0.3333, 0.1272], ["Ga", 0.1667, 0.6667, 0.1699], ["Ga", 0.3333, 1.0, 0.1699], ["Ga", 0.1667, 0.1667, 0.1699], ["Ga", 0.3333, 0.5, 0.1699], ["Ga", 0.5, 0.8333, 0.1699], ["Ga", 0.5, 0.3333, 0.1699], ["Ga", 0.6667, 0.6667, 0.1699], ["Ga", 0.8333, 1.0, 0.1699], ["Ga", 0.6667, 0.1667, 0.1699], ["Ga", 0.8333, 0.5, 0.1699], ["Ga", 0.0, 0.8333, 0.1699], ["Ga", 1.0, 0.3333, 0.1699], ["N", 0.0, 0.5, 0.1838], ["N", 0.1667, 0.8333, 0.1838], ["N", 0.0, 0.0, 0.1838], ["N", 0.1667, 0.3333, 0.1838], ["N", 0.3333, 0.6667, 0.1838], ["N", 0.3333, 0.1667, 0.1838], ["N", 0.5, 0.5, 0.1838], ["N", 0.6667, 0.8333, 0.1838], ["N", 0.5, 0.0, 0.1838], ["N", 0.6667, 0.3333, 0.1838], ["N", 0.8333, 0.6667, 0.1838], ["N", 0.8333, 0.1667, 0.1838], ["Ga", 0.0, 0.5, 0.2265], ["Ga", 0.1667, 0.8333, 0.2265], ["Ga", 0.0, 0.0, 0.2265], ["Ga", 0.1667, 0.3333, 0.2265], ["Ga", 0.3333, 0.6667, 0.2265], ["Ga", 0.3333, 0.1667, 0.2265], ["Ga", 0.5, 0.5, 0.2265], ["Ga", 0.6667, 0.8333, 0.2265], ["Ga", 0.5, 0.0, 0.2265], ["Ga", 0.6667, 0.3333, 0.2265], ["Ga", 0.8333, 0.6667, 0.2265], ["Ga", 0.8333, 0.1667, 0.2265], ["N", 0.1667, 0.6667, 0.2405], ["N", 0.3333, 1.0, 0.2405], ["N", 0.1667, 0.1667, 0.2405], ["N", 0.3333, 0.5, 0.2405], ["N", 0.5, 0.8333, 0.2405], ["N", 0.5, 0.3333, 0.2405], ["N", 0.6667, 0.6667, 0.2405], ["N", 0.8333, 1.0, 0.2405], ["N", 0.6667, 0.1667, 0.2405], ["N", 0.8333, 0.5, 0.2405], ["N", 0.0, 0.8333, 0.2405], ["N", 1.0, 0.3333, 0.2405], ["H", 0.3333, 1.0, 0.2627], ["H", 0.1667, 0.1667, 0.2627], ["H", 0.3333, 0.5, 0.2627], ["H", 0.5, 0.8333, 0.2627], ["H", 0.6667, 0.6667, 0.2627], ["H", 0.6667, 0.1667, 0.2627], ["H", 0.8333, 0.5, 0.2627], ["H", 0.0, 0.8333, 0.2627], ["H", 1.0, 0.3333, 0.2627], ["O", 0.2887, 0.8482, 0.9084], ["Al", 0.2278, 0.6624, 0.8196], ["O", 0.7291, 0.4577, 0.7898], ["N", 0.6687, 0.8274, 0.6561], ["Al", 0.1417, 0.0219, 0.941], ["O", 0.2042, 0.989, 0.7204], ["Al", 0.828, 0.9913, 0.9487], ["Al", 0.5989, 0.6308, 0.737], ["Al", 0.9617, 0.2479, 0.721], ["O", 0.3315, 0.8652, 0.7008], ["O", 0.6594, 0.0508, 0.7917], ["O", 0.0845, 0.7367, 0.8675], ["O", 0.569, 0.1188, 0.6904], ["N", 0.9543, 0.5101, 0.6534], ["Al", 0.9691, 0.1833, 0.6651], ["Si", 0.9692, 0.6132, 0.8464], ["Al", 0.5843, 0.0789, 0.7265], ["O", 0.7794, 0.121, 0.9595], ["O", 0.7607, 0.4757, 0.9227], ["Al", 0.6291, 0.1308, 0.945], ["N", 0.6942, 0.8189, 0.9582], ["O", 0.4558, 0.3569, 0.9137], ["O", 0.9355, 0.5164, 0.7572], ["O", 0.2459, 0.2504, 0.808], ["Al", 0.3746, 0.84, 0.7672], ["O", 0.571, 0.1377, 0.9112], ["Si", 0.7904, 0.1661, 0.7723], ["Al", 0.6835, 0.3987, 0.829], ["Al", 0.093, 0.0652, 0.7178], ["O", 0.2122, 0.534, 0.7879], ["O", 0.1471, 0.1871, 0.9188], ["Si", 0.7769, 0.9397, 0.7305], ["Al", 0.2248, 0.4799, 0.6767], ["O", 0.166, 0.5344, 0.9096], ["Si", 0.9054, 0.0103, 0.8408], ["Al", 0.7068, 0.6782, 0.9408], ["O", 0.6595, 0.968, 0.7097], ["N", 0.1958, 0.0044, 0.7804], ["N", 0.026, 0.7219, 0.7071], ["O", 0.6119, 0.3226, 0.8716], ["O", 0.3099, 0.6887, 0.957], ["O", 0.5686, 0.5757, 0.867], ["O", 0.4415, 0.0084, 0.75], ["Al", 0.8961, 0.7424, 0.7319], ["O", 0.7306, 0.5776, 0.7361], ["Al", 0.4051, 0.5719, 0.8738], ["O", 0.4481, 0.7325, 0.7693], ["O", 0.1741, 0.5961, 0.6907], ["O", 0.2949, 0.1762, 0.9587], ["Si", 0.1541, 0.0736, 0.8077], ["Si", 0.5225, 0.1541, 0.8784], ["Al", 0.1412, 0.8201, 0.7846], ["Al", 0.2506, 0.3968, 0.8307], ["O", 0.7136, 0.2316, 0.7474], ["O", 0.6175, 0.2718, 0.9621], ["Si", 0.1268, 0.7934, 0.9001], ["N", 0.0937, 0.929, 0.9045], ["O", 0.3084, 0.8276, 0.803], ["Al", 0.8958, 0.6006, 0.7867], ["O", 0.3219, 0.3821, 0.8661], ["Si", 0.2852, 0.5638, 0.9318], ["N", 0.1956, 0.7534, 0.7508], ["Al", 0.5934, 0.3789, 0.9355], ["O", 0.8976, 0.2798, 0.687], ["O", 0.4052, 0.5077, 0.8074], ["O", 0.4867, 0.2981, 0.7049], ["N", 0.8969, 0.9008, 0.7112], ["O", 0.466, 0.2639, 0.7665], ["O", 0.3911, 0.1634, 0.6532], ["Al", 0.3229, 0.8564, 0.9447], ["O", 0.9463, 0.4812, 0.962], ["O", 0.8156, 0.0942, 0.8406], ["O", 0.3678, 0.1489, 0.8782], ["O", 0.878, 0.0232, 0.9125], ["O", 0.0661, 0.4164, 0.7346], ["Al", 0.6336, 0.9912, 0.6704], ["O", 0.9869, 0.0327, 0.8103], ["N", 0.6752, 0.3282, 0.6573], ["O", 0.8552, 0.6706, 0.9605], ["O", 0.371, 0.6472, 0.6562], ["Al", 0.9121, 0.9007, 0.8911], ["O", 0.4842, 0.9802, 0.9612], ["O", 0.9913, 0.2944, 0.8955], ["Si", 0.5206, 0.231, 0.6764], ["O", 0.8797, 0.7323, 0.6533], ["Si", 0.3771, 0.5696, 0.7767], ["N", 0.4366, 0.4885, 0.7539], ["Al", 0.3716, 0.355, 0.7222], ["O", 0.7782, 0.7221, 0.9038], ["Al", 0.1861, 0.0549, 0.8714], ["Al", 0.0432, 0.5654, 0.7211], ["Al", 0.3063, 0.3117, 0.9339], ["Al", 0.913, 0.298, 0.8304], ["O", 0.79, 0.1096, 0.6492], ["Al", 0.6543, 0.0886, 0.8288], ["Al", 0.1036, 0.4532, 0.8738], ["O", 0.3123, 0.4204, 0.6956], ["O", 0.8371, 0.445, 0.7082], ["Si", 0.8327, 0.3845, 0.6752], ["N", 0.8027, 0.5833, 0.8472], ["N", 0.9227, 0.2939, 0.7907], ["O", 0.4712, 0.9201, 0.6507], ["O", 0.5283, 0.5327, 0.6498], ["N", 0.0308, 0.0824, 0.8688], ["O", 0.9533, 0.76, 0.7691], ["N", 0.858, 0.1008, 0.7465], ["Al", 0.4688, 0.3561, 0.8671], ["O", 0.5787, 0.5103, 0.9592], ["O", 0.1948, 0.8943, 0.9609], ["Al", 0.0426, 0.4445, 0.7717], ["O", 0.12, 0.3407, 0.6505], ["Si", 0.7378, 0.6753, 0.8646], ["O", 0.9661, 0.4685, 0.8563], ["O", 0.2317, 0.2024, 0.7374], ["O", 0.7386, 0.273, 0.8304], ["O", 0.0289, 0.6695, 0.9219], ["O", 0.9953, 0.011, 0.9619], ["Al", 0.744, 0.4173, 0.7459], ["Al", 0.8509, 0.8641, 0.6699], ["N", 0.8146, 0.8459, 0.8558], ["O", 0.5305, 0.0468, 0.856], ["Si", 0.1968, 0.8368, 0.7198], ["Si", 0.8997, 0.5671, 0.941], ["O", 0.1799, 0.0032, 0.8365], ["O", 0.038, 0.1716, 0.6993], ["O", 0.0779, 0.3313, 0.8419], ["O", 0.2584, 0.4245, 0.9539], ["Si", 0.5367, 0.6614, 0.6675], ["O", 0.172, 0.7914, 0.6505], ["Si", 0.0158, 0.1681, 0.8974], ["Al", 0.325, 0.1073, 0.7534], ["Al", 0.3066, 0.7728, 0.6697], ["N", 0.0443, 0.6487, 0.8122], ["Al", 0.0036, 0.6835, 0.6676], ["O", 0.423, 0.6026, 0.9129], ["O", 0.507, 0.3559, 0.8273], ["N", 0.2746, 0.5848, 0.8508], ["Al", 0.4315, 0.3598, 0.7922], ["O", 0.5636, 0.6618, 0.7014], ["O", 0.9752, 0.0238, 0.6515], ["O", 0.7011, 0.8025, 0.7503]]}, "definitions": "The barrier for holes is the channel's valence edge less the insulator's, and that for electrons is the insulator's conduction edge less the channel's. By our own rule, the glass's valence edge passes over one filled level for every 20 anions, which in oxides usually puts it 0.2 to 0.7 eV under the highest, and with nitrogen can put it further. Its conduction edge passes over up to as many empty levels that are spread over fewer than ten atoms.", "run_times": ["r²SCAN and HSE06 on the channel's crystal (4 atoms): 11 s on 16 vCPUs (Intel Xeon).", "melt, quench and vibrations of the glass with PET-MAD, 6 runs (125 atoms): 2,406 to 3,298 s each on 4 vCPUs (AMD EPYC).", "r²SCAN relaxation of the glass in the DFT code, 6 runs (125 atoms): 117 to 375 s each on 16 vCPUs (AMD EPYC, Intel Xeon).", "levels of the glass in the DFT code, once with HSE06 and twice with dielectric-dependent PBE0, 6 runs (125 atoms): 243 to 320 s each on 16 vCPUs (AMD EPYC, Intel Xeon).", "melt and quench of the insulator on the channel with PET-MAD, 10 runs (309 atoms): 877 to 7,105 s each on 16 vCPUs (AMD EPYC, Intel Xeon).", "r²SCAN relaxation of the stack in the DFT code, 10 runs (399 atoms): 389 to 1,146 s each on 16 vCPUs (AMD EPYC, Intel Xeon)."]}